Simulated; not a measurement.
{"material": "amorphous SiO₂/largely crystalline HfO₂ with an oxide layer of 75% Ga and 25% Nd", "family": "dipole layers between amorphous silica and largely crystalline hafnia", "design": {"dopant": "Ga", "codopant": "Nd", "share": 25}, "added_cations_1e14_per_cm2": {"Ga": 5.44, "Nd": 1.81}, "method": "Learned potentials made this structure. NEP89 quenched the two films, and PET-MAD relaxed them, and then, with every mass set to 25 u, melted the middle of the stack at 5000 K, held it at 3200 K for 4.5 ps, cooled it to 1400 K in 9 ps and then to 100 K, and relaxed it. r²SCAN in our DFT code at 500 eV (PAW, Γ point, dipole correction) then relaxed it for up to 12 steps, towards 0.12 eV/Å. Atoms tagged 0 stayed where the potentials put them, and those tagged 2 moved as one body. The undoped stacks' and crystalline oxides' values were calculated beforehand in our DFT code, with the same PAW files. A threshold shift is the vacuum step of a blank, which is the same stack with a layer of HfO₂, less this stack's. The learned potential is poor for open 4f shells, so it melted La in place of Nd, and only the DFT relaxation tells the two apart. There Nd is trivalent, with its 4f electrons held in the core, so their levels are left out of the gap.", "check_against_measurements": "This method missed its check: for six elements, differences between mean shifts were 0.32 V off, where 0.25 was allowed and predicting no change gives 0.44. That supports a large change's direction, and not its size. The other quantities are unchecked. No measured shift was compared for Ga. No measured shift was compared for Nd.", "limits": "There is no silicon channel, gate metal or fixed charge, and the layer was put at the interface by hand. The potentials have no explicit long-range electrostatics. PET-MAD's energies favour large dipoles more than r²SCAN's do, so it probably exaggerates differences between layers. The slab's free faces can set its gap. The melt's height is fixed by an assumed volume for each oxide, which the added thickness mostly repeats.", "note": "This is one small glass. Its step scatters from glass to glass by 0.6 to 1.2 V, depending on the layer, so only the mean of many is a prediction. A state's shares are as our DFT code divides it among the atoms, and another division would give other shares.", "caution": "Some of these results are doubtful; see the notes after them.", "zero_of_the_shifts": "The blank only adds HfO₂ to HfO₂, which should shift nothing, yet its vacuum step lies 0.26 ± 0.05 V from that of the stack with no layer, for an unknown cause. So the zero of these shifts is unsure by about that much, and those from the blank were mostly more negative than the measured ones. This layer's mean shift is negative from the blank and positive from the stack with no layer, so the calculation doesn't show which way it moves a threshold.", "threshold_shift_of_all_cells_V": {"mean": -0.177, "standard_error": 0.075, "cells": 128, "mean_from_the_stack_with_no_layer": 0.088}, "r2SCAN": {"vacuum_step_hafnia_less_silica_eV": -1.684, "slab_gap_eV": 3.989, "highest_filled_state_shares": {"O": 0.94, "Si": 0.0, "Hf": 0.05, "Ga": 0.0, "Nd": 0.0}, "lowest_empty_state_shares": {"O": 0.52, "Si": 0.03, "Hf": 0.11, "Ga": 0.33, "Nd": 0.01}, "threshold_shift_V": 0.315, "largest_force_left_eV_per_angstrom": 0.103, "dopants": {"Ga": {"effective_coordination_number": 4.24, "oxygen_bond_angstrom": 1.879, "share_of_its_oxygens_on_Si": 0.41, "share_of_its_oxygens_on_Hf": 0.59}, "Nd": {"effective_coordination_number": 5.58, "oxygen_bond_angstrom": 2.422, "share_of_its_oxygens_on_Si": 0.38, "share_of_its_oxygens_on_Hf": 0.69}}, "Si_O_Si_bridges": 42, "oxygens_on_one_Si": 13, "O_O_bonds": 0}, "structure_from_the_learned_potentials": {"cell_angstrom": [10.5, 10.5, 29.0], "elements": "O O Si O O O O Si Si O O Si O O O Si O O Si Si Si O O Si O O O Si O O Si Si O O O O O Si Si O O O Si Si O O Si O O Si O O O O O O O O O Si O Si Si O O O O Si Si O O Si Hf O O O Hf Hf O O O Hf O Hf O Hf Hf O O Hf Hf O O O O Hf O O O O Hf Hf O Hf Hf O O O O O O O O O Hf Hf Hf Hf O O O O O Hf O O Hf O O O O Hf O O O Hf Hf O O O Hf O O O O Ga Ga O Ga O Ga Ga O O Ga O O O O O Nd O Nd O", "tags": "10001011101011000110110111110011001110110101000100010101111001010000100011221212111121222222212221121212211211221112122212211111111212221122122111111111111111111111", "positions_angstrom": [[2.198, 0.802, 14.522], [0.514, 7.755, 8.141], [7.578, 5.099, 6.179], [5.448, 2.96, 7.533], [0.881, 10.184, 12.698], [6.96, 9.418, 5.962], [8.478, 4.223, 17.583], [3.916, 8.098, 14.264], [3.161, 0.224, 9.693], [1.35, 4.02, 5.595], [4.906, 10.077, 17.929], [0.034, 3.964, 6.579], [2.252, 0.678, 10.94], [6.269, 9.651, 12.298], [3.249, 5.728, 5.825], [6.077, 6.374, 8.433], [7.47, 6.648, 5.605], [10.131, 6.068, 10.148], [2.14, 0.745, 12.654], [3.808, 7.034, 6.589], [7.954, 2.839, 11.418], [1.849, 2.369, 12.682], [5.039, 7.69, 5.76], [10.224, 9.656, 13.699], [0.605, 3.3, 15.664], [10.063, 0.204, 14.928], [7.374, 1.933, 10.169], [6.866, 5.895, 11.421], [6.71, 7.757, 7.866], [0.316, 5.029, 7.771], [7.896, 0.597, 9.405], [4.689, 9.784, 11.981], [4.504, 6.445, 7.963], [2.979, 3.756, 7.666], [3.703, 9.239, 15.434], [4.408, 9.887, 10.404], [1.44, 4.592, 11.724], [4.164, 3.02, 8.49], [1.488, 4.676, 15.427], [1.551, 0.071, 17.649], [4.05, 3.232, 5.342], [1.956, 6.199, 9.699], [5.555, 2.891, 5.927], [1.125, 7.027, 13.811], [9.461, 0.794, 8.773], [3.743, 1.508, 8.899], [9.966, 0.881, 7.244], [7.994, 9.762, 10.374], [0.534, 10.145, 6.931], [2.902, 4.169, 6.075], [2.411, 9.718, 8.67], [6.099, 6.207, 10.032], [6.595, 4.036, 5.415], [3.914, 0.539, 12.776], [0.008, 2.388, 6.967], [8.829, 9.42, 12.89], [0.656, 3.509, 18.925], [7.607, 7.349, 11.77], [1.066, 7.113, 12.196], [0.559, 6.25, 8.782], [9.084, 4.483, 6.013], [7.7, 9.011, 11.788], [1.488, 8.949, 7.585], [4.338, 3.691, 9.988], [8.576, 0.774, 6.433], [6.12, 1.372, 5.752], [6.996, 5.216, 7.714], [7.029, 0.372, 6.688], [1.028, 5.992, 11.041], [2.605, 8.134, 6.699], [6.599, 0.377, 8.312], [6.583, 7.89, 6.242], [6.296, 10.344, 19.536], [4.866, 2.465, 14.499], [6.52, 5.613, 23.65], [1.601, 0.365, 21.844], [4.504, 3.616, 19.544], [2.712, 9.112, 22.126], [9.516, 3.578, 13.566], [9.378, 3.863, 21.645], [9.685, 1.65, 17.272], [4.393, 3.533, 16.221], [0.226, 8.237, 14.36], [9.4, 4.129, 19.5], [4.077, 2.115, 23.614], [4.384, 7.195, 19.412], [0.125, 0.362, 23.231], [4.131, 0.366, 21.65], [9.326, 2.115, 23.605], [2.715, 2.115, 22.134], [7.962, 5.612, 22.122], [9.325, 5.618, 23.601], [6.521, 9.108, 23.65], [3.499, 1.646, 16.753], [1.269, 2.113, 23.658], [5.376, 0.359, 23.235], [4.128, 3.862, 21.65], [0.008, 5.964, 19.395], [0.63, 5.554, 14.316], [6.847, 3.86, 21.843], [6.687, 5.667, 17.633], [5.375, 7.36, 23.228], [5.267, 1.629, 19.466], [5.376, 3.861, 23.236], [7.964, 2.112, 22.128], [3.386, 4.085, 17.912], [3.088, 5.479, 20.077], [1.598, 3.863, 21.844], [8.053, 5.608, 20.03], [8.114, 9.227, 20.041], [9.375, 7.362, 21.639], [6.848, 0.361, 21.84], [10.45, 8.683, 18.828], [5.502, 8.675, 20.012], [0.797, 1.233, 16.064], [0.123, 3.863, 23.233], [9.015, 7.395, 19.442], [2.712, 5.614, 22.128], [1.267, 5.615, 23.652], [9.379, 0.366, 21.643], [5.603, 5.134, 15.9], [4.126, 7.36, 21.644], [6.52, 2.109, 23.654], [3.389, 0.729, 18.684], [5.924, 3.411, 17.77], [7.665, 4.481, 11.269], [9.014, 4.078, 15.3], [7.636, 2.587, 15.563], [2.895, 2.232, 19.934], [5.416, 7.632, 14.733], [8.065, 7.048, 17.782], [0.123, 7.362, 23.225], [2.653, 7.26, 18.29], [1.594, 7.363, 21.833], [4.078, 9.111, 23.6], [7.962, 9.112, 22.12], [7.657, 2.21, 17.614], [7.546, 0.292, 18.046], [6.846, 7.362, 21.833], [1.27, 9.11, 23.65], [1.697, 5.205, 18.604], [9.327, 9.113, 23.596], [4.076, 5.615, 23.606], [2.744, 9.542, 19.797], [5.509, 5.489, 19.287], [0.264, 3.24, 12.295], [1.698, 8.764, 18.473], [2.975, 4.3, 14.967], [3.984, 0.709, 15.09], [5.788, 5.591, 12.665], [6.28, 6.023, 14.411], [5.312, 8.962, 16.477], [9.533, 2.55, 11.207], [2.67, 7.076, 14.336], [6.578, 1.654, 14.316], [1.291, 5.574, 16.718], [3.954, 8.525, 12.704], [5.424, 7.396, 17.524], [5.835, 0.159, 15.244], [8.295, 2.337, 19.718], [9.888, 0.403, 19.268], [7.971, 5.691, 14.976], [3.837, 3.675, 12.094], [7.071, 2.282, 12.687]]}, "structure_after_r2SCAN": {"cell_angstrom": [10.5, 10.5, 29.0], "elements": "O O Si O O O O Si Si O O Si O O O Si O O Si Si Si O O Si O O O Si O O Si Si O O O O O Si Si O O O Si Si O O Si O O Si O O O O O O O O O Si O Si Si O O O O Si Si O O Si Hf O O O Hf Hf O O O Hf O Hf O Hf Hf O O Hf Hf O O O O Hf O O O O Hf Hf O Hf Hf O O O O O O O O O Hf Hf Hf Hf O O O O O Hf O O Hf O O O O Hf O O O Hf Hf O O O Hf O O O O Ga Ga O Ga O Ga Ga O O Ga O O O O O Nd O Nd O", "tags": "10001011101011000110110111110011001110110101000100010101111001010000100011221212111121222222212221121212211211221112122212211111111212221122122111111111111111111111", "positions_angstrom": [[2.322, 0.969, 14.368], [0.514, 7.755, 8.141], [7.578, 5.099, 6.179], [5.448, 2.96, 7.533], [0.87, 10.373, 12.654], [6.96, 9.418, 5.962], [8.742, 4.511, 17.327], [4.027, 8.305, 14.178], [3.21, 0.205, 9.653], [1.35, 4.02, 5.595], [5.183, 10.39, 17.729], [0.034, 3.964, 6.579], [2.303, 0.58, 10.909], [6.313, 9.724, 12.27], [3.249, 5.728, 5.825], [6.077, 6.374, 8.433], [7.47, 6.648, 5.605], [10.249, 6.101, 10.216], [2.203, 0.842, 12.56], [3.808, 7.034, 6.589], [8.124, 2.95, 11.249], [1.975, 2.47, 12.47], [5.039, 7.69, 5.76], [10.257, 9.8, 13.661], [0.818, 3.508, 15.434], [10.141, 0.346, 14.897], [7.463, 2.024, 10.06], [6.934, 5.956, 11.357], [6.71, 7.757, 7.866], [0.316, 5.029, 7.771], [7.905, 0.625, 9.377], [4.758, 9.906, 11.894], [4.504, 6.445, 7.963], [2.979, 3.756, 7.666], [3.897, 9.495, 15.306], [4.514, 9.935, 10.314], [1.673, 4.758, 11.706], [4.164, 3.02, 8.49], [1.7, 4.867, 15.182], [1.769, 0.434, 17.492], [4.05, 3.232, 5.342], [2.026, 6.266, 9.581], [5.555, 2.891, 5.927], [1.263, 7.233, 13.71], [9.461, 0.794, 8.773], [3.743, 1.508, 8.899], [9.966, 0.881, 7.244], [8.023, 9.812, 10.363], [0.534, 10.145, 6.931], [2.902, 4.169, 6.075], [2.411, 9.718, 8.67], [6.107, 6.274, 10.022], [6.595, 4.036, 5.415], [4.044, 0.714, 12.666], [0.008, 2.388, 6.967], [8.85, 9.511, 12.89], [0.974, 3.826, 18.674], [7.644, 7.416, 11.763], [1.308, 7.307, 12.09], [0.559, 6.25, 8.782], [9.084, 4.483, 6.013], [7.738, 9.082, 11.78], [1.488, 8.949, 7.585], [4.389, 3.706, 9.957], [8.576, 0.774, 6.433], [6.12, 1.372, 5.752], [6.996, 5.216, 7.714], [7.029, 0.372, 6.688], [1.222, 6.128, 10.995], [2.605, 8.134, 6.699], [6.599, 0.377, 8.312], [6.583, 7.89, 6.242], [6.581, 10.657, 19.313], [5.085, 2.683, 14.246], [6.869, 5.948, 23.355], [1.95, 0.7, 21.549], [4.825, 3.959, 19.262], [3.061, 9.446, 21.831], [9.687, 3.734, 13.359], [9.727, 4.198, 21.351], [9.895, 1.988, 17.086], [4.628, 3.808, 15.971], [0.295, 8.376, 14.268], [9.716, 4.436, 19.215], [4.426, 2.45, 23.32], [4.685, 7.544, 19.118], [0.474, 0.696, 22.936], [4.48, 0.7, 21.355], [9.675, 2.449, 23.311], [3.064, 2.449, 21.84], [8.311, 5.947, 21.827], [9.674, 5.952, 23.307], [6.87, 9.442, 23.356], [3.79, 1.907, 16.509], [1.618, 2.448, 23.363], [5.725, 0.694, 22.94], [4.477, 4.196, 21.356], [0.299, 6.278, 19.091], [0.745, 5.74, 14.146], [7.196, 4.195, 21.548], [6.983, 5.989, 17.347], [5.724, 7.694, 22.934], [5.614, 1.979, 19.174], [5.725, 4.195, 22.941], [8.312, 2.446, 21.833], [3.655, 4.364, 17.644], [3.417, 5.817, 19.783], [1.947, 4.197, 21.55], [8.363, 5.925, 19.735], [8.434, 9.544, 19.749], [9.724, 7.696, 21.344], [7.197, 0.696, 21.546], [10.748, 8.99, 18.538], [5.849, 8.972, 19.761], [0.932, 1.467, 15.885], [0.472, 4.197, 22.939], [9.312, 7.699, 19.135], [3.061, 5.949, 21.834], [1.616, 5.95, 23.357], [9.728, 0.701, 21.348], [5.752, 5.444, 15.699], [4.475, 7.695, 21.35], [6.869, 2.444, 23.36], [3.674, 1.055, 18.436], [6.175, 3.755, 17.51], [7.759, 4.576, 11.158], [9.228, 4.337, 15.07], [7.831, 2.853, 15.385], [3.241, 2.571, 19.67], [5.564, 7.87, 14.494], [8.382, 7.353, 17.469], [0.472, 7.697, 22.931], [2.945, 7.58, 17.985], [1.944, 7.698, 21.539], [4.427, 9.445, 23.306], [8.311, 9.446, 21.826], [7.862, 2.518, 17.444], [7.833, 0.583, 17.809], [7.195, 7.696, 21.538], [1.618, 9.444, 23.356], [2.002, 5.522, 18.342], [9.676, 9.448, 23.301], [4.425, 5.95, 23.311], [3.078, 9.816, 19.534], [5.812, 5.845, 18.999], [0.425, 3.386, 12.079], [1.995, 9.08, 18.217], [3.173, 4.483, 14.664], [4.162, 0.941, 14.844], [5.854, 5.618, 12.576], [6.433, 6.276, 14.207], [5.596, 9.322, 16.246], [9.701, 2.762, 10.945], [2.77, 7.304, 14.332], [6.81, 1.858, 14.176], [1.585, 5.792, 16.457], [3.933, 8.706, 12.613], [5.743, 7.75, 17.249], [6.043, 0.385, 15.076], [8.588, 2.645, 19.493], [10.074, 0.654, 18.978], [8.122, 5.914, 14.777], [3.952, 3.754, 12.101], [7.384, 2.306, 12.551]]}, "notes_on_the_results": {"known_limit": "Where our DFT code holds a lanthanide's 4f shell in the core, it uses pslibrary's PAW files with an added f projector. That projector was set by agreement with VASP, so a repeat in VASP isn't wholly independent. "}, "run_times": ["melt and quench of 2 cells with the learned potential PET-MAD, 64 runs (164 atoms): 2,640 to 5,559 s each on 4 vCPUs (AMD EPYC, Intel Xeon).", "r²SCAN relaxation in our DFT code, 128 runs (164 atoms): 117 to 1,167 s each on 16 vCPUs (AMD EPYC, Intel Xeon).", "HSE06 single point in our DFT code, 4 runs (164 atoms): 481 to 775 s each on 16 vCPUs (AMD EPYC, Intel Xeon)."]}